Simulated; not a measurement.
{"formula": "Y6Bi2SbTe3", "space_group": "C2/m", "property": "Mössbauer parameters", "of": {"nucleus": "121Sb"}, "method": {"name": "r²SCAN+rVV10", "program": "dft", "known_error": "In our tests its isomer shifts missed 16 measured ones by 0.5 mm/s on average, and its quadrupole couplings missed 83 measured ones of various elements, three of them Sb's, by 10% in the median."}, "notes": ["The parameters are for atoms at rest. Velocities are for the γ ray of 37.13 keV. The coupling is eQVzz, for the ground level's tabulated quadrupole moment Q of −543 mb (Stone, IAEA, INDC(NDS)-0833, 2021).", "The isomer shift is against InSb, from the density at the nucleus by a straight line that is fitted to the measured shifts of 16 sites. In our tests that line put InSb itself at +0.47 mm/s, and not at zero. How well it ranks similar crystals hasn't been tested.", "Spin–orbit coupling is left out, which can move the gradients at and beside Bi, Sb and Te. In our tests it moved some heavy elements' by next to nothing, and Bi's in Bi₂Se₃ by over half."], "caution": "Some of these results are doubtful; see the notes after them.", "values": {"sites": {"Sb": {"isomer_shift_mm_per_s": 1.73, "quadrupole_coupling_mm_per_s": -0.66, "Vzz_1e21_V_per_m2": 1.51, "asymmetry": 0.19, "Vzz_axis": "at 55° to its shortest bond (to Y)"}}}, "structure": {"cell": {"a": 19.094, "b": 4.386, "c": 8.767, "beta": 102.92}, "sites": [["Y", "4i", 0.163, 0, 0.0829], ["Y", "4i", 0.1671, 0, 0.5818], ["Y", "4i", 0.5001, 0, 0.2408], ["Bi", "4i", 0.3335, 0, 0.6665], ["Sb", "2a", 0, 0, 0], ["Te", "2c", 0, 0, 0.5], ["Te", "4i", 0.3321, 0, 0.1663]], "relaxed_in": "r²SCAN+rVV10", "starting_structure": "a calculated one from the Alexandria database"}, "ground_state": {"method": "r²SCAN+rVV10", "program": "dft", "energy_above_hull_meV_per_atom": 6, "magnetic_order": "none"}, "notes_on_the_results": {"notes": ["At Sb, a coarser mesh of k-points changes the quadrupole coupling by 0.06 mm/s.", "By Löwdin's projections, Sb's valence shell holds 1.50 s and 4.01 p electrons, of which the p orbital along the axis of Vzz holds 1.34 electrons, and the two across it 1.33 each on average. These counts move charge from anions to cations, so they compare only between sites with like neighbours, and to about 0.03 electron. In our tests an imbalance of under 0.2 electron followed the gradient poorly. In a few test crystals an s electron was worth about −19 mm/s of shift, and a p electron +1."]}, "run_times": {"this_property": ["r²SCAN+rVV10 single point with electric field gradients, 2 runs (12 atoms): 17 s (288 k-points) and 28 s (648 k-points) on 16 vCPUs (AMD EPYC).", "r²SCAN+rVV10 single point (12 atoms, 288 k-points): 22 s on 16 vCPUs (AMD EPYC).", "Together these used 18 vCPU-minutes."]}}